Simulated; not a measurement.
{"formula": "CdCl2", "space_group": "R-3m", "property": "the electronic and static permittivities, Born charges and optical vibrations at Γ", "method": {"name": "the dielectric response, starting from the crystal as relaxed in r²SCAN", "program": "our DFT code", "run_in": "r²SCAN", "as_run": ["Our DFT code calculated the response to a field and the vibrations at Γ by perturbation theory in r²SCAN, for the relaxed crystal."], "by_quantity": ["birefringence: r²SCAN, of the electrons alone, at long wavelengths; in size", "refractive index: r²SCAN, of the electrons alone, at long wavelengths"], "in_general": "Perturbation theory gives the electronic permittivity and, except in most magnets, the Born charges. Where it can't take the ground state's functional, another stands in. Harmonic vibrations give the ions' part. Against measurements, r²SCAN's electronic permittivity was typically 5% off (HSE06's 2%), at worst 31% high or 66% low, and the top frequency 3%. Across 120 crystals, r²SCAN's static permittivity was typically 4% off below 20, and 21% above. Our DFT code gives the electrons' response and force constants. A repeat uses VASP. Our own scripts take slopes where runs give only forces or Berry phases, impose symmetry and sum rules, find the modes, and apply Gonze and Lee's formulas."}, "notes": ["Our DFT code calculated the response to a field and the vibrations at Γ by perturbation theory in r²SCAN, for the relaxed crystal."], "structure": {"cell": {"a": 3.86, "c": 18.235}, "sites": [["Cd", "3a", 0, 0, 0], ["Cl", "6c", 0, 0, 0.2549]], "relaxed_in": "r²SCAN", "starting_structure": "a measured one from the Crystallography Open Database"}, "values": {"electronic_permittivity": 3.13, "static_permittivity": 6.2, "refractive_index": 1.768, "birefringence": 0.177, "lowest_optical_vibration_at_Γ_in_cm⁻¹": 130, "highest_vibration_at_Γ_without_the_longitudinal_shift_in_cm⁻¹": 223, "highest_vibration_at_Γ_with_the_longitudinal_shift_in_cm⁻¹": 234}, "notes_on_the_results": {"notes": ["Electronic permittivity ε∞, with the ions held: 3.33 in the plane of a and b and 2.72 along c, with a mean of 3.13. Well below the gap and above the vibrations, the mean gives a refractive index of 1.768, and the birefringence is 0.177, with the lower index for a field along c.", "Born charges in e, as means over directions: Cd +2.25 (principal values +1.51, +2.63 and +2.63), Cl −1.13 (principal values −1.31, −1.31 and −0.75).", "Static permittivity, with the ions free and the cell held: 7.59 in the plane of a and b and 3.48 along c, with a mean of 6.22. Of the 3.10 that the ions add to the mean, 2.84 comes from the vibration at 153 cm⁻¹ (kinetic energy 61% Cl and 39% Cd) and 0.25 from that at 207 cm⁻¹ (61% Cl and 39% Cd). The polar vibrations' mean frequency, weighted by what each adds and taken over inverse squares, is 156 cm⁻¹.", "Optical vibrations at Γ, without the longitudinal shift, in cm⁻¹: 130 (×2), 153* (×2), 207*, 223. Those marked * are infrared-active. The lowest one's kinetic energy is 100% Cl, and the highest one's 100% Cl. With the field that a long polar wave brings, the highest frequency in any direction is 234 cm⁻¹, and that vibration's kinetic energy is 61% Cl and 39% Cd."]}, "run_times": {"this_calculation": ["Our DFT code, r²SCAN DFPT Γ-point phonons, permittivity and Born charges with their ground state (3 atoms, 108 k-points, 144-point k-mesh for the field's response in a reduced basis): 1.7 min on 4 vCPUs (AMD EPYC)."]}}